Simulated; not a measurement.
{"material": "amorphous SiO₂/largely crystalline HfO₂ with an oxide layer of 75% Be and 25% In", "family": "dipole layers between amorphous silica and largely crystalline hafnia", "design": {"dopant": "In", "codopant": "Be", "share": 75}, "added_cations_1e14_per_cm2": {"Be": 5.44, "In": 1.81}, "method": "Learned potentials made this structure. NEP89 quenched the two films, and PET-MAD relaxed them, and then, with every mass set to 25 u, melted the middle of the stack at 5000 K, held it at 3200 K for 4.5 ps, cooled it to 1400 K in 9 ps and then to 100 K, and relaxed it. r²SCAN at 500 eV (PAW, Γ point, dipole correction) then relaxed it for up to 12 steps, towards 0.12 eV/Å. Atoms tagged 0 stayed where the potentials put them, and those tagged 2 moved as one body. The undoped stacks' and crystalline oxides' values were calculated beforehand in the DFT code, with the same PAW files. A threshold shift is the vacuum step of a blank, which is the same stack with a layer of HfO₂, less this stack's.", "check_against_measurements": "This method missed its check: for six elements, differences between mean shifts were 0.32 V off, where 0.25 was allowed and predicting no change gives 0.44. That supports a large change's direction, and not its size. The other quantities are unchecked. No measured shift was compared for Be. No measured shift was compared for In.", "limits": "There is no silicon channel, gate metal or fixed charge, and the layer was put at the interface by hand. The potentials have no explicit long-range electrostatics. PET-MAD's energies favour large dipoles more than r²SCAN's do, so it probably exaggerates differences between layers. The slab's free faces can set its gap. The melt's height is fixed by an assumed volume for each oxide, which the added thickness mostly repeats.", "note": "This is one small glass. Its step scatters from glass to glass by 0.6 to 1.2 V, depending on the layer, so only the mean of many is a prediction. A state's shares are as the DFT code divides it among the atoms, and another division would give other shares.", "zero_of_the_shifts": "The blank only adds HfO₂ to HfO₂, which should shift nothing, yet its vacuum step lies 0.26 ± 0.05 V from that of the stack with no layer, for an unknown cause. So the zero of these shifts is unsure by about that much, and those from the blank were mostly more negative than the measured ones.", "threshold_shift_of_all_cells_V": {"mean": 0.143, "standard_error": 0.076, "cells": 128, "mean_from_the_stack_with_no_layer": 0.407}, "r2SCAN": {"vacuum_step_hafnia_less_silica_eV": -2.22, "slab_gap_eV": 3.149, "highest_filled_state_shares": {"O": 0.94, "Si": 0.04, "Hf": 0.0, "Be": 0.02, "In": 0.0}, "lowest_empty_state_shares": {"O": 0.53, "Si": 0.02, "Hf": 0.12, "Be": 0.02, "In": 0.3}, "threshold_shift_V": 0.832, "largest_force_left_eV_per_angstrom": 0.094, "dopants": {"Be": {"effective_coordination_number": 2.74, "oxygen_bond_angstrom": 1.545, "share_of_its_oxygens_on_Si": 0.73, "share_of_its_oxygens_on_Hf": 0.4}, "In": {"effective_coordination_number": 4.43, "oxygen_bond_angstrom": 2.097, "share_of_its_oxygens_on_Si": 0.44, "share_of_its_oxygens_on_Hf": 0.67}}, "Si_O_Si_bridges": 39, "oxygens_on_one_Si": 18, "O_O_bonds": 0}, "structure_from_the_learned_potentials": {"cell_angstrom": [10.5, 10.5, 28.0], "elements": "O O O Si O O Si Si O O O O O O Si O O Si Si O O O Si O O Si Si Si Si O O O Si Si O O O O O O O O O Si O Si O O O O O O Si Si Si O Si O Si O Si O O Si O Si Si O O O O O O O Hf O O O Hf O O O Hf O O O O Hf Hf Hf O Hf Hf Hf O Hf Hf O Hf O Hf Hf O O O Hf Hf O O O O O Hf O O O Hf O O O Hf Hf O Hf O Hf Hf O O O O O O O O O Hf O O O O O O O Be In O O Be Be O Be O In Be O O O Be O O", "tags": "00101011101100111000011000001111010101111000110011001100011111110000110021212221121112122211212111211121221221111212221222212111111222112222121211111111111111111", "positions_angstrom": [[1.993, 1.491, 8.942], [4.124, 2.274, 7.545], [0.746, 8.31, 10.088], [9.264, 4.665, 6.02], [6.05, 8.926, 10.107], [5.684, 2.677, 5.513], [4.902, 9.974, 9.608], [3.559, 6.222, 13.039], [8.283, 0.78, 10.51], [8.797, 4.752, 7.575], [4.425, 9.623, 12.993], [1.174, 5.764, 9.648], [2.145, 7.383, 8.005], [10.11, 0.345, 8.697], [5.251, 1.927, 11.609], [7.222, 7.126, 11.876], [3.414, 3.821, 9.655], [0.971, 0.713, 7.934], [4.201, 2.12, 5.939], [4.209, 0.537, 5.577], [8.827, 8.846, 6.03], [3.994, 1.651, 12.667], [8.722, 10.241, 9.31], [0.707, 1.694, 6.651], [6.186, 9.282, 6.01], [2.077, 8.446, 6.772], [9.853, 7.606, 6.34], [4.667, 9.713, 6.398], [4.053, 0.502, 13.807], [2.462, 5.375, 12.234], [8.645, 3.144, 14.587], [6.539, 4.479, 9.169], [0.854, 7.152, 8.969], [8.841, 1.555, 14.835], [7.365, 2.613, 7.644], [5.361, 3.442, 11.255], [4.688, 10.034, 7.986], [0.052, 10.034, 11.941], [9.347, 5.371, 11.061], [8.605, 8.781, 10.088], [2.066, 8.581, 12.352], [10.065, 7.369, 7.966], [2.804, 2.816, 5.366], [7.881, 3.848, 8.562], [5.121, 0.958, 10.269], [7.885, 0.624, 12.085], [1.689, 9.894, 7.377], [1.978, 3.761, 7.643], [0.943, 3.714, 11.026], [4.6, 5.19, 13.711], [3.549, 8.567, 6.097], [7.71, 10.076, 8.033], [0.59, 8.554, 11.638], [9.784, 3.782, 10.84], [2.926, 2.761, 8.512], [8.186, 3.61, 5.347], [1.425, 3.113, 6.258], [3.59, 9.373, 10.392], [7.306, 8.514, 11.076], [7.438, 9.586, 12.287], [3.62, 8.732, 11.871], [10.405, 1.322, 15.324], [8.898, 0.783, 13.409], [9.578, 5.972, 12.527], [9.304, 6.249, 5.604], [7.235, 2.443, 6.022], [7.643, 9.903, 6.423], [7.726, 0.898, 5.731], [9.076, 3.269, 9.521], [4.252, 7.245, 11.973], [0.268, 4.088, 5.687], [0.856, 7.983, 5.789], [8.193, 4.892, 22.6], [9.314, 8.502, 19.11], [1.648, 3.14, 22.224], [7.122, 8.348, 17.848], [8.19, 1.393, 22.596], [0.177, 10.141, 20.839], [9.563, 8.39, 21.125], [3.866, 1.434, 18.993], [2.408, 10.137, 17.249], [0.175, 3.142, 20.837], [7.773, 4.763, 15.645], [7.71, 0.984, 15.787], [9.411, 5.038, 19.036], [2.9, 10.148, 20.641], [4.452, 6.148, 16.823], [1.649, 10.141, 22.226], [1.649, 6.639, 22.22], [6.9, 6.64, 22.228], [4.985, 0.954, 15.046], [2.896, 3.163, 18.5], [4.315, 8.392, 21.123], [4.192, 10.111, 18.176], [2.943, 8.393, 22.592], [8.1, 10.086, 18.446], [4.15, 4.615, 15.536], [1.714, 5.05, 18.223], [6.896, 3.14, 22.225], [0.08, 4.852, 13.297], [9.359, 3.243, 18.206], [5.944, 7.455, 16.477], [0.5, 1.392, 22.652], [6.083, 3.771, 15.371], [2.944, 4.89, 22.591], [9.563, 1.391, 21.125], [0.859, 5.596, 16.53], [5.752, 8.394, 22.653], [5.425, 3.14, 20.835], [4.195, 8.273, 18.975], [9.301, 1.267, 18.841], [2.172, 4.65, 15.44], [2.642, 8.646, 15.558], [2.902, 6.642, 20.637], [9.205, 2.973, 12.1], [5.428, 6.642, 20.838], [4.31, 1.39, 21.125], [0.502, 4.893, 22.65], [4.117, 2.993, 16.865], [8.151, 10.141, 20.641], [6.898, 10.141, 22.225], [9.561, 4.891, 21.125], [8.194, 8.391, 22.598], [6.046, 1.942, 16.43], [0.502, 8.388, 22.651], [3.192, 6.503, 18.527], [8.534, 6.795, 18.446], [9.528, 9.795, 17.012], [10.198, 7.449, 12.489], [6.687, 6.806, 14.808], [6.141, 0.424, 17.909], [8.15, 6.641, 20.642], [0.178, 6.64, 20.831], [5.751, 4.891, 22.65], [9.78, 7.068, 16.781], [9.726, 4.407, 16.509], [4.314, 4.89, 21.121], [5.749, 1.39, 22.651], [2.896, 3.136, 20.638], [2.942, 1.392, 22.6], [4.1, 4.797, 19.043], [8.147, 3.144, 20.641], [0.988, 2.527, 17.96], [5.43, 10.142, 20.832], [10.095, 8.528, 16.32], [0.552, 10.477, 13.813], [0.632, 8.874, 15.213], [4.554, 8.952, 16.382], [2.025, 4.63, 10.149], [9.332, 3.758, 13.353], [7.18, 5.881, 17.243], [7.121, 6.604, 13.292], [8.34, 5.571, 13.578], [0.604, 0.628, 17.262], [1.283, 4.501, 12.353], [2.585, 0.074, 14.455], [2.03, 7.313, 17.013], [3.083, 7.155, 14.342], [5.276, 4.065, 9.914], [6.595, 1.515, 12.445], [7.623, 3.16, 17.298]]}, "structure_after_r2SCAN": {"cell_angstrom": [10.5, 10.5, 28.0], "elements": "O O O Si O O Si Si O O O O O O Si O O Si Si O O O Si O O Si Si Si Si O O O Si Si O O O O O O O O O Si O Si O O O O O O Si Si Si O Si O Si O Si O O Si O Si Si O O O O O O O Hf O O O Hf O O O Hf O O O O Hf Hf Hf O Hf Hf Hf O Hf Hf O Hf O Hf Hf O O O Hf Hf O O O O O Hf O O O Hf O O O Hf Hf O Hf O Hf Hf O O O O O O O O O Hf O O O O O O O Be In O O Be Be O Be O In Be O O O Be O O", "tags": "00101011101100111000011000001111010101111000110011001100011111110000110021212221121112122211212111211121221221111212221222212111111222112222121211111111111111111", "positions_angstrom": [[1.993, 1.491, 8.942], [4.124, 2.274, 7.545], [0.811, 8.275, 10.12], [9.264, 4.665, 6.02], [6.03, 8.829, 9.983], [5.684, 2.677, 5.513], [4.919, 9.95, 9.585], [3.485, 6.232, 12.955], [8.257, 0.721, 10.524], [8.797, 4.752, 7.575], [4.329, 9.622, 13.124], [1.086, 5.726, 9.596], [2.145, 7.383, 8.005], [10.11, 0.345, 8.697], [5.277, 1.911, 11.538], [7.276, 7.025, 11.702], [3.414, 3.836, 9.646], [0.971, 0.713, 7.934], [4.201, 2.12, 5.939], [4.209, 0.537, 5.577], [8.827, 8.846, 6.03], [3.966, 1.64, 12.519], [8.726, 10.232, 9.294], [0.707, 1.694, 6.651], [6.186, 9.282, 6.01], [2.077, 8.446, 6.772], [9.853, 7.606, 6.34], [4.667, 9.713, 6.398], [3.97, 0.606, 13.755], [2.306, 5.538, 12.129], [8.52, 3.08, 14.431], [6.55, 4.518, 9.146], [0.854, 7.152, 8.969], [8.685, 1.502, 14.825], [7.365, 2.613, 7.644], [5.42, 3.424, 11.197], [4.688, 10.034, 7.986], [-0.093, 9.924, 11.928], [9.193, 5.118, 11.236], [8.626, 8.753, 10.03], [2.032, 8.641, 12.417], [10.065, 7.369, 7.966], [2.804, 2.816, 5.366], [7.881, 3.848, 8.562], [5.212, 0.926, 10.218], [7.799, 0.495, 12.072], [1.689, 9.894, 7.377], [1.978, 3.761, 7.643], [0.969, 3.719, 11.001], [4.43, 5.069, 13.534], [3.549, 8.567, 6.097], [7.71, 10.076, 8.033], [0.562, 8.487, 11.666], [9.811, 3.624, 10.867], [2.926, 2.761, 8.512], [8.186, 3.61, 5.347], [1.425, 3.113, 6.258], [3.614, 9.442, 10.452], [7.291, 8.427, 10.934], [7.297, 9.473, 12.188], [3.592, 8.782, 11.912], [10.288, 1.417, 15.234], [8.703, 0.588, 13.483], [9.475, 5.898, 12.605], [9.304, 6.249, 5.604], [7.235, 2.443, 6.022], [7.643, 9.903, 6.423], [7.726, 0.898, 5.731], [9.034, 3.21, 9.55], [4.222, 7.296, 11.966], [0.268, 4.088, 5.687], [0.856, 7.983, 5.789], [7.935, 5.053, 22.452], [9.08, 8.672, 18.962], [1.391, 3.3, 22.076], [6.982, 8.525, 17.601], [7.933, 1.554, 22.448], [-0.081, 10.301, 20.69], [9.306, 8.55, 20.977], [3.619, 1.574, 18.853], [2.236, 10.223, 17.088], [-0.083, 3.302, 20.689], [7.754, 4.72, 15.542], [7.614, 1.03, 15.904], [9.168, 5.197, 18.889], [2.642, 10.308, 20.493], [4.396, 6.302, 16.727], [1.391, 10.301, 22.078], [1.392, 6.8, 22.072], [6.642, 6.801, 22.08], [4.887, 1.108, 14.983], [2.73, 3.323, 18.354], [4.058, 8.553, 20.974], [3.997, 10.247, 18.032], [2.686, 8.553, 22.444], [7.919, 10.258, 18.211], [4.078, 4.772, 15.432], [1.529, 5.218, 18.113], [6.638, 3.3, 22.076], [0.012, 4.76, 13.35], [9.277, 3.386, 18.116], [5.804, 7.652, 16.2], [0.243, 1.552, 22.504], [5.984, 3.882, 15.267], [2.686, 5.05, 22.442], [9.305, 1.551, 20.977], [0.773, 5.71, 16.375], [5.494, 8.555, 22.504], [5.167, 3.3, 20.686], [3.984, 8.434, 18.852], [9.136, 1.404, 18.723], [2.107, 4.644, 15.435], [2.543, 8.744, 15.334], [2.644, 6.803, 20.488], [9.524, 2.643, 12.122], [5.17, 6.803, 20.69], [4.053, 1.55, 20.976], [0.244, 5.054, 22.502], [4.043, 3.149, 16.787], [7.893, 10.302, 20.493], [6.641, 10.301, 22.076], [9.303, 5.052, 20.977], [7.936, 8.551, 22.45], [5.883, 2.111, 16.387], [0.245, 8.548, 22.503], [3.054, 6.665, 18.356], [8.364, 6.973, 18.239], [9.449, 9.89, 16.868], [10.236, 7.301, 12.45], [6.273, 7.273, 14.414], [5.927, 0.596, 17.848], [7.892, 6.801, 20.494], [-0.08, 6.801, 20.682], [5.493, 5.051, 22.501], [9.716, 7.192, 16.686], [9.677, 4.457, 16.388], [4.056, 5.051, 20.972], [5.492, 1.551, 22.503], [2.639, 3.297, 20.489], [2.684, 1.553, 22.452], [3.912, 4.947, 18.904], [7.889, 3.305, 20.492], [0.841, 2.655, 17.852], [5.172, 10.302, 20.684], [10.029, 8.635, 16.188], [0.463, 10.613, 13.697], [0.536, 8.945, 15.048], [4.378, 9.119, 16.247], [2.004, 4.644, 10.099], [9.578, 3.449, 13.365], [7.133, 6.097, 16.864], [7.064, 6.816, 13.189], [8.28, 5.859, 13.752], [0.477, 0.741, 17.177], [1.226, 4.555, 12.308], [2.469, 0.264, 14.362], [1.944, 7.426, 16.812], [3.054, 7.067, 14.334], [5.29, 4.086, 9.88], [6.569, 1.465, 12.435], [7.536, 3.295, 17.179]]}, "run_times": ["melt and quench of 2 cells with the learned potential PET-MAD, 64 runs (161 atoms): 4,097 to 6,039 s each on 4 vCPUs (AMD EPYC).", "r²SCAN relaxation, 128 runs (161 atoms): 120 to 942 s each on 16 vCPUs (AMD EPYC, Intel Xeon).", "HSE06 single point, 4 runs (161 atoms): 430 to 622 s each on 16 vCPUs (AMD EPYC)."]}